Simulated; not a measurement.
{"step": "AlClF* → AlF* + Cl*", "face": "D0₂₃-ZrAl₃(110)", "about": "Part of a network of reactions for the thermal atomic layer deposition of ZrAl3 on itself. The slab was cut from the crystal at rev-vdW-DF2's lattice (a = 4.007, c = 17.296 Å), and is 8.6 Å thick, with its lowest 57% of atoms held and Al outermost. In rev-vdW-DF2 it had the lowest surface energy of 26 endings of 5 low-index faces that aren't polar, each in its smallest cell, at chemical potentials midway between those of the film's equilibria with its two neighbouring solids. In rev-vdW-DF2's tests of this slab with Cl, CO and an adatom, a finer k-mesh than the energies' moved an energy of adsorption by up to 0.03 eV (1.9%), a wider cell (where the site was the same) by 0.01 eV (0.7%), and more held layers by 0.05 eV (3.6%), where the percentages are of those energies' mean size. The film is taken to be this form of the crystal, though it may grow in another, or be amorphous.", "method": "Plane-wave PAW DFT in our DFT code. rev-vdW-DF2 made the structures and vibrations, from starts that learned potentials proposed, and r²SCAN+rVV10, optB88-vdW and RPBE are single points on those structures. optB88-vdW is close kin to rev-vdW-DF2, so their agreement shows little, and RPBE has no dispersion, so it binds large fragments too weakly. A star marks what is adsorbed. Each fragment is alone in its cell on a clean face, where a film that grows is crowded and rough. Energies are electronic, with no zero-point energy unless they say so. The slab is Al66Zr18, with its lowest 48 atoms held, in a cell of 1.47 nm² by 25 Å, with a dipole correction. Its k-mesh is 2×2 shifted for structures and 3×3 shifted for energies, which are extrapolated from a Gaussian smearing of 0.2 eV. Each energy had a search for lower electronic states. rev-vdW-DF2's also tested for a magnet, and the other methods have spin only where it found one. Wavenumbers are with the slab held still, so by the reduced mass the stretch of a bond to one of its atoms is too low, by up to about half where that atom is much the lighter. Reactants and products are each at their lowest found, and apart, from runs that aren't among those timed here. Atoms count as bonded within 1.22 times the sum of their covalent radii plus 0.1 Å, and hollows of different stacking aren't told apart.", "search": "The learned potential PET-MAD began 18 scans and 40 guesses with the bonds half made, and refined the lowest, which it also tried at 24 other places. Another learned potential climbed from 32 copies of the lowest tops. DFT tried 2 of the lowest paths, and a lower one may exist. Moves between sites and conformers are taken to be faster than the step. One calculator jumped between all these structures, which is the likely cause of any warning on its trajectory's energy.", "known_errors": ["Against 15 barriers of small molecules on Ru, Rh, Ir and NiAl, derived from measurements (three are those of functionals that match molecular beams, one of them RPBE), the mean absolute error was 0.41 eV (46% of the mean size) in rev-vdW-DF2, 0.50 (55%) in r²SCAN+rVV10, 0.35 (39%) in optB88-vdW and 0.16 (18%) in RPBE. On average rev-vdW-DF2 put the 7 from the gas 0.56 eV (77%) too low, the 5 splittings on the surface 0.29 eV (31%) too low and the 3 recombinations 0.28 eV (22%) too high. In rev-vdW-DF2, 29 differences between them of over 0.2 eV (0.87 on average) were 58% off, and 86% had the right sign. So rev-vdW-DF2 missed our pass mark (0.2 eV and 25%, with differences under 50% off and 85% right in sign). RPBE met it. Trends between faces are barely tested. No measured case had a halogen, a precursor or a large ligand, or was on Mo or a silicide.", "In all 26 whole reactions that were checked against tabulated enthalpies (of metal halides, carbonyls and RuO₄), all four methods put the way from the gaseous precursor to the film too far uphill, by a mean 1.6 to 1.9 eV a molecule (47% to 57% of the mean size). Their spread doesn't show this error, and how it's shared among the steps is unknown.", "A random 162 steps were searched again on PET-MAD alone, about three times as hard and from another seed. In rev-vdW-DF2 its top was over 0.1 eV lower (about 14% of a typical barrier) in 24, and that much higher in 11. Only 10 of the lower ones were converged saddles that lead to the products, and those were at most 0.5 eV lower.", "As a test of the program alone, VASP made r²SCAN+rVV10 single points on the same structures for 1099 steps of smaller fragments without spin. Its barriers differed from our DFT code's by a mean 0.004 eV (0.6% of their mean size), and by at most 0.03."], "outcome": "The top is a saddle that was converged on DFT's forces, with a negative curvature along its mode. DFT relaxations from its two sides gave the structures before and after it. Those could stop at 0.05 eV/Å, so either may be a shelf and no true minimum.", "top_above_the_reactants_eV": {"rev-vdW-DF2": 0.37, "r²SCAN+rVV10": 0.46, "optB88-vdW": 0.4, "RPBE": 0.37, "range": "0.09 eV, 23% of their mean size (0.09 eV without RPBE)"}, "reaction_energy_eV": {"rev-vdW-DF2": 0.23, "r²SCAN+rVV10": 0.21, "optB88-vdW": 0.27, "RPBE": 0.17, "range": "0.10 eV, 45% of their mean size (0.06 eV without RPBE)", "signs": "agree"}, "rates": {"about": "By transition-state theory, at kT/h over the highest in free energy of the top and the two sides, with no tunnelling, diffusion or count of equivalent paths. Where two fragments meet, a constant is per site, and is to be multiplied by both coverages. The adsorbate's atoms vibrate harmonically on a rigid slab, with imaginary modes and those under 50 cm⁻¹ raised to that, which understates the entropy of what is loosely bound.", "°C": [200, 300, 400], "forward": {"rev-vdW-DF2_zero_point_change_to_the_top_eV": -0.02, "rev-vdW-DF2_prefactor_over_the_top_at_300_°C_per_s": "8.9e+12", "log10_rate_constant_per_s": {"rev-vdW-DF2": [9.1, 9.8, 10.3], "r²SCAN+rVV10": [8.2, 9.1, 9.7], "optB88-vdW": [8.8, 9.6, 10.1], "RPBE": [9.1, 9.8, 10.3], "range": [0.9, 0.7, 0.6], "range_without_RPBE": [0.9, 0.7, 0.6]}}, "backward": {"rev-vdW-DF2_zero_point_change_to_the_top_eV": 0.0, "rev-vdW-DF2_prefactor_over_the_top_at_300_°C_per_s": "3.8e+12", "log10_rate_constant_per_s": {"rev-vdW-DF2": [11.1, 11.4, 11.6], "r²SCAN+rVV10": [10.0, 10.4, 10.8], "optB88-vdW": [11.3, 11.5, 11.7], "RPBE": [10.5, 10.9, 11.1], "range": [1.3, 1.1, 0.9], "range_without_RPBE": [1.3, 1.1, 0.9]}}}, "in_rev-vdW-DF2": {"apart": {"AlClF*": "Al to 4 Al and 1 Zr; F to 1 Al", "AlF*": "Al to 5 Al", "Cl*": "Cl to 2 Al"}, "along_the_path": {"before": {"eV_against_the_top_on_the_structures_mesh": -0.23, "parting_Al1–Cl2_Å": 2.32, "bonded": "Al to 4 Al and 1 Zr; Cl to 1 Al"}, "top": {"eV_against_the_top_on_the_structures_mesh": 0.0, "parting_Al1–Cl2_Å": 3.04, "bonded": "Al to 4 Al and 1 Zr; Cl to 1 Al"}, "after": {"eV_against_the_top_on_the_structures_mesh": -0.14, "parting_Al1–Cl2_Å": 3.78, "bonded": "Al to 4 Al and 1 Zr; Cl to 2 Al"}}, "at_the_top": {"bonds_to_the_slab_Å": {"Al1–Zr(s)": [2.67], "Al1–Al(s)": [2.89, 2.94, 3.04, 3.05], "Cl2–Al(s)": [2.26]}, "own_bonds_Å": {"Al1–F3": 1.66}, "bader_charge_e": -0.94, "bader_charges_e": {"Al1": 0.76, "Cl2": -0.83, "F3": -0.88}, "work_function_eV": {"clean": 4.21, "with_it": 4.69}, "d_band_centre_of_the_bonded_atoms_when_clean_eV": 1.24, "largest_move_of_a_slab_atom_Å": 0.13, "wavenumbers_cm-1": "85i 46 65 85 128 167 201 259 805", "structure_Å": "Al1 0.00 0.00 1.20; Cl2 2.90 0.11 2.12; F3 -0.44 0.05 2.81; Zr(s) 0.05 -0.19 -1.46; Al(s) 2.54 -0.75 0.06; Al(s) 0.57 -2.74 0.03; Al(s) -2.61 0.36 -0.32; Al(s) -0.54 2.46 -0.30"}}, "run_times": ["a search for a fragment's poses with the learned potential PET-MAD (87 atoms): 367 s on 16 vCPUs (Intel Xeon).", "a search for a step's saddles with the learned potential PET-MAD (87 atoms): 447 s on 16 vCPUs (AMD EPYC).", "rev-vdW-DF2 search for a saddle and its ends in our DFT code, with the learned potential PET-MAD choosing the steps (87 atoms): 483 s on 16 vCPUs (AMD EPYC).", "rev-vdW-DF2 relaxation of a slab in our DFT code (84 atoms): 34 s on 16 vCPUs (Intel Xeon).", "rev-vdW-DF2 single point on a slab in our DFT code, with a search for lower electronic states, 3 runs (84 to 87 atoms): 63 to 272 s each on 16 vCPUs (AMD EPYC, Intel Xeon).", "r²SCAN+rVV10 single point on a slab in our DFT code, with a search for lower electronic states, 2 runs (84 to 87 atoms): 99 to 255 s each on 16 vCPUs (AMD EPYC, Intel Xeon).", "optB88-vdW single point on a slab in our DFT code, with a search for lower electronic states, 2 runs (84 to 87 atoms): 56 to 92 s each on 16 vCPUs (AMD EPYC, Intel Xeon).", "RPBE single point on a slab in our DFT code, with a search for lower electronic states, 2 runs (84 to 87 atoms): 31 to 33 s each on 16 vCPUs (AMD EPYC).", "searches for saddles and their ends with a learned potential, and not DFT (87 atoms): 26 s on one shared H100.", "rev-vdW-DF2 force constants of an adsorbate by finite differences in our DFT code (87 atoms): 382 s on 16 vCPUs (Intel Xeon)."]}